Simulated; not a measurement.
{"film": "amorphous Sn–Zn oxide (Sn:Zn = 1:1)", "defect": "a proton", "series": "Protons in whole cells of amorphous oxides, from film to film", "method": "Plane-wave PAW DFT in our DFT code, at the one k-point (¼, ¼, ¼) and at the film's own fixed lattice. r²SCAN found the structures, with the middle of a smooth cutoff at 330 eV in the searches and then at 540 eV. HSE06, DD-PBE0 and HISS are single points at those structures, at 510 eV. DD-PBE0 has 1/ε∞ = 0.263 of exact exchange, by the film's calculated ε∞, and HISS is a double range-separated hybrid. An even number of electrons was relaxed without spin, and then tested for a lower magnetic state in r²SCAN, but not in the hybrids. \"HSE06, relaxed\" has each structure converged again in HSE06. The search alone was at the k-point (½, ½, ½). A site is named by the metals about its O in the perfect film. The proton was relaxed from three starts on every O, and from more on the lower ones, with no anneal of the film. The hydride was relaxed in holes throughout the cell, and again about the lowest. A minimum or a hop wasn't kept if its atoms that move over 0.5 Å are 20 or more, and form a chain across the cell, and so join their own images. A glass can relax for good when it's disturbed. So at low or limiting minima the defect was undone and the film relaxed, and any gain of over 0.05 eV was added back there, and at each minimum that is nearer to that film than to the first. That test can miss a gain, so a low site may still owe some of its depth to one. It can also find a gain that a form hadn't taken, which puts that form too high. At −1, H was also searched throughout the cell as a hydroxyl beside two electrons that metals trap, mostly by drawing two metals together as the O between them made way, or by making room for a lone pair on any Sn, Sb or Ge. That search was at (¼, ¼, ¼), and passed over any form whose undoing left the glass itself lower. Each such form has its own correction for images. It had no hops, so how fast it arises is unknown. Hops between those minima were then tried in rounds, the likeliest to carry the flow first, by nudged elastic bands or from guessed saddles, and each saddle was converged and relaxed down both sides. It gets the lesser of their gains, and lies no lower than either. A converged elastic band also joins its own ends, at its top, and a low one that failed to was run longer, with twice the images. A band can step over a narrow saddle or a gain, or pass through a minimum or a hop that spans the cell, and so may join its ends too low. The search paired only minima whose O lie within 3.5 Å in the perfect film, and tried at most two hops between two O. But the film can shift two O together, so a last stage also allowed pairs whose O lie further apart, and any hop that was guessed to be low. It tried those that were likely to lower the way across, in up to six rounds. The long-range barrier is the top of the lowest way that was found from a site to its own periodic image, over the cell's lowest site, without the zero-point energy. The diffusivity D is that of one defect in equilibrium on the whole periodic network, as the mean of three axes. The search aims at the lowest way in any direction, so D is often that of one channel, which repeats from cell to cell. Rates are from harmonic transition-state theory with quantum modes and no thermal expansion, times Skodje and Truhlar's tunnelling factor for a parabolic barrier. A prefactor is one saddle's rate divided by exp(−barrier/kT), so it includes the zero-point energy, which the barrier leaves out. Every method's rate has r²SCAN's prefactor, in which any other mode within 15 cm⁻¹ of zero counts as 15. The modes are the whole cell's, at the search's settings. A site's share of the time includes its vibrations' free energy, and a rate from the lowest site counts only for that site's share. Only the sites and saddles that matter most were converged at 540 eV, and have their own hybrids and modes. The rest keep the search's energies, moved as those moved on average, though a hybrid can reorder them by a few tenths of an eV. A step's free energy is never taken as lower than that of either end. Where unconverged minima more than halved D in that way, the weightiest were converged too. A missed hop would make D too low, and a missed deeper site too high. A real film also has rarer and deeper sites than one cell, and other defects that trap, so fewer defects should move more slowly there. A formation energy has the Fermi level at the same method's conduction edge, with the atoms at rest, counts O from ½O₂ and H from ½H₂, and has Kumagai and Oba's correction for a charge's images, as the mean over the cell's converged structures at that charge. The level is the Fermi level at which the lowest forms that were found at the two charges tie, wherever they lie in the cell. It's counted from that edge, so one in the gap is negative. D at the edge is for the Fermi level at the conduction edge, if the proton freely becomes the cell's lowest hydride or, where that was searched, its lowest hydroxyl beside two trapped electrons, which are assumed not to move. It counts H's own three modes in each. A hydride can in fact hop, which may raise it by several decades where the (+1/−1) level is in the gap, while a lower form at −1 would lower it. A metal counts as bonded to O and to H within 2.6 and 2.35 Å for Sn and 2.5 and 2.25 Å for Zn. A bond to O is broken or made if it passes that by 0.15 Å on both sides.", "film's_making": "The film is modelled by 6 cubic and periodic cells of 155 atoms, with no surface and no hydrogen of their own. They're fully oxidised (Sn at +4, Zn at +2), so no cation dopes them, and they have no carriers. A learned potential cooled each from a melt, at 30 K/ps from 1,900 to 700 K, at no pressure. Its cations began mixed at random, and cells so small can't show whether they would separate. r²SCAN relaxed the cells to zero pressure, though a cube keeps a shear stress, mostly of 1 to 2 GPa, and aged them: it put a vacancy (neutral, and +2) or a proton at each O, or a hydride beside each metal atom, relaxed, undid that and relaxed again, and kept forms that were over 0.04 eV lower with no O–O or metal–metal bond. A wider search can still find lower ones. A sputtered or ALD film isn't made so, and its structure may differ.", "known_errors": "The following tests are of the same methods in amorphous In–Ga–Zn oxides, and not in this film. In six cells of different compositions, r²SCAN's search went on with more starts at every O and about 70% more hops, but within its limits on which minima it pairs. That moved the barrier by at most 0.04 eV (3%), and D at 300 °C by at most 0.4 of a decade. An anneal by a learned potential, of 32 ps at up to 900 K, then led to a deeper site in two, by 0.12 and 0.18 eV (9 and 15% of the barrier, and about a decade in D), or in all six, by up to 0.5, if changes that span the cell count. In 14 cells the lowest site and the two weightiest saddles were converged again in a cell eight times as large, in r²SCAN at the lower cutoff and with no new search. The heights of 27 saddles moved by 0.12 eV (root mean square; 9% of the mean barrier), and by up to 0.3, while 1 didn't converge. None of those cells was of lowered density. Some of a site's depth in a hybrid may be a gain of the film's that r²SCAN lacks. The remaining tests were of single hops in such films. At the full cutoff and with opposite finite differences, 12 hops' r²SCAN prefactors moved by 0.08 of a decade (root mean square; 20%), but the harmonic approximation itself wasn't tested. At the same structures, 31 r²SCAN barriers differed in VASP by 0.05 eV (root mean square; 6%). Against the RPA at the same structures, 36 barriers of defects with H were on average 12% lower in r²SCAN, and 7 to 8% in HSE06 and DD-PBE0, while HISS's scattered by 12%. For 24 of bare vacancies, the root mean square difference was 5% in HSE06 and DD-PBE0, 10% in r²SCAN and 14% in HISS.", "lab_check": "Nothing that this method gives for defects in this film has been checked against measurements. Against six measured amorphous oxides with Sn or Mg, HSE06's gaps were on average 31% too narrow, and HISS's and DD-PBE0's 12 and 15% off (root mean squares). What follows is of the same method in oxides of In, Ga and Zn alone. For H⁺ in crystalline In₂O₃, HSE06's diffusivity at 450 °C was 6 times the measured one, within our bar of 30 times, but its activation energy was 44% (0.21 eV) too high, which misses our bar of 25%. In amorphous InGaZnO₄, HSE06's diffusivity (a geometric mean of eight cells) was off from four measured ones by a factor of 12 (from the logarithms' root mean square), within the bar of 30, being about 12 times too low at 100 °C and 19 times too high at 400. Its activation energy was 54% (0.44 eV) over the slope through those four, which misses the bar of 25%, and the other methods' were 46 to 68% over. The search was widened after the first comparison, in which HSE06 had a factor of 14 and 61%. The four are from one study, by way of a later paper's figure, of films rich in H whose ratio we took to be 1:1:1, and don't lie on one line: deuterium's slope up to 200 °C is 0.89 eV, and H's from 300 °C is 1.29. In crystalline ZnO, where we set no bar as measured slopes disagree, HSE06's diffusivity at 300 °C was about 85 times two measured ones, which traps may lower. Models of films' anneals and transistors' drift that were built on like calculations have missed their tests against measurements.", "cell": {"name": "cell 1", "atoms": "Sn31 Zn31 O93", "side_Å": 12.5, "film's_density_g/cm³": 6.2, "defects_per_cm³": "5e+20"}, "search": "420 relaxations and 367 tried hops (7 of them in the last stage) gave 333 minima and 286 saddles that were kept. Of those, 4 sites and 7 tops were converged at 540 eV and kept, which in r²SCAN at 300 °C have 98% of the defect's time and 79% of the resistance. The main ones are given.", "lowest_sites": [{"site": "O 127 (Zn4)", "hydrogen": [{"nearest_O_Å": 0.999, "next_O_Å": 1.64, "between_those_O_Å": 2.61, "nearest_O's_metals": "Zn at 1.98 Å (4 O), Zn at 1.99 Å (5 O), Zn at 2.03 Å (5 O)", "Bader_charge_e": 0.63}], "film's_change": {"furthest_move": "Zn by 2.06 Å", "move_over_0.5_Å": "4 Zn and 4 O", "bonds_broken": "1 Sn–O and 8 Zn–O", "bonds_made": "7 Zn–O"}, "over_the_lowest_eV": {"r²SCAN": 0.0, "HSE06": 0.0, "DD-PBE0": 0.0, "HISS": 0.0, "HSE06, relaxed": 0.0}, "share_of_the_defect's_time_in_r²SCAN": {"100 °C": "74%", "400 °C": "53%"}}, {"site": "O 93 (SnZn2)", "hydrogen": [{"nearest_O_Å": 0.989, "next_O_Å": 1.74, "between_those_O_Å": 2.68, "nearest_O's_metals": "Zn at 2.02 Å (5 O), Zn at 2.03 Å (4 O), Sn at 2.16 Å (6 O)", "Bader_charge_e": 0.63}], "film's_change": {"furthest_move": "Zn by 0.45 Å", "bonds_broken": "1 Zn–O", "bonds_made": "1 Zn–O"}, "over_the_lowest_eV": {"r²SCAN": 0.06, "HSE06": 0.12, "DD-PBE0": 0.11, "HISS": 0.15, "HSE06, relaxed": 0.11}, "share_of_the_defect's_time_in_r²SCAN": {"100 °C": "26%", "400 °C": "40%"}}], "lowest_way_across_in_r²SCAN": {"steps": 16, "sites": "O 116 (SnZn3), O 148 (Sn2), O 122 (Sn2Zn), O 135 (Sn2Zn2), O 80 (SnZn2), O 142 (SnZn2), O 146 (Sn2Zn), O 153 (Sn2Zn), O 116 (SnZn3)"}, "limiting_steps": [{"step": "the proton moves to another O", "top": "a saddle", "sites": ["Sn2Zn", "SnZn3"], "H_moves_Å": 1.58, "film's_change": {"furthest_move": "Zn by 0.90 Å", "move_over_0.5_Å": "1 Zn and 1 O", "bonds_broken": "1 Zn–O", "bonds_made": "1 Zn–O"}, "hydrogen": [{"nearest_O_Å": 1.181, "next_O_Å": 1.35, "between_those_O_Å": 2.52, "nearest_O's_metals": "Zn at 1.94 Å (4 O), Zn at 2.06 Å (4 O), Sn at 2.16 Å (6 O)", "Bader_charge_e": 0.63}], "imaginary_wavenumber_cm⁻¹": 1003, "over_the_lowest_site_eV": {"r²SCAN": 1.39, "HSE06": 1.49, "DD-PBE0": 1.5, "HISS": 1.57, "HSE06, relaxed": 1.49}, "prefactor_from_r²SCAN's_lowest_site_THz": {"100 °C": 120.0, "200 °C": 45.0, "300 °C": 25.0, "400 °C": 17.0}, "share_of_the_network's_resistance_in_r²SCAN": {"100 °C": "55%", "400 °C": "15%"}, "sets_the_barrier_in": ["r²SCAN", "HSE06", "DD-PBE0", "HISS", "HSE06, relaxed"]}, {"step": "the proton moves to another O", "top": "a saddle", "sites": ["Sn2Zn", "Sn3"], "H_moves_Å": 2.0, "film's_change": {"furthest_move": "Zn by 0.35 Å", "bonds_broken": "1 Zn–O"}, "hydrogen": [{"nearest_O_Å": 1.221, "next_O_Å": 1.3, "between_those_O_Å": 2.5, "nearest_O's_metals": "Sn at 2.15 Å (6 O), Sn at 2.29 Å (6 O), Sn at 2.38 Å (6 O)", "Bader_charge_e": 0.59}], "atoms_within_3.5_Å_of_the_moving_H_xyz": "H 0.00 0.00 0.00; O -0.58 -1.01 0.36; O 0.78 0.86 -0.58; Zn 1.88 -0.84 -0.90; O 0.06 1.03 2.15; Sn 0.51 -0.95 2.22; Sn -0.82 1.81 -1.60; O 2.18 -0.94 1.17; O -2.01 0.28 -1.71; Sn -1.39 -1.54 -1.81; O 0.59 -1.31 -2.44; Zn -1.76 1.45 1.77; O -1.67 2.54 0.15; Sn -2.60 -1.68 1.23; Sn 2.07 2.76 -0.23", "imaginary_wavenumber_cm⁻¹": 1208, "over_the_lowest_site_eV": {"r²SCAN": 1.52, "HSE06": 1.63, "DD-PBE0": 1.65, "HISS": 1.82, "HSE06, relaxed": 1.6}, "prefactor_from_r²SCAN's_lowest_site_THz": {"100 °C": 5700.0, "200 °C": 1600.0, "300 °C": 830.0, "400 °C": 540.0}, "share_of_the_network's_resistance_in_r²SCAN": {"100 °C": "38%", "400 °C": "45%"}}, {"step": "the proton moves to another O, with its O–H bond whole at the top", "top": "a saddle", "sites": ["Zn4", "SnZn3"], "H_moves_Å": 2.76, "film's_change": {"furthest_move": "O by 1.19 Å", "move_over_0.5_Å": "5 O and 7 Zn", "bonds_broken": "7 Zn–O", "bonds_made": "1 Sn–O and 8 Zn–O"}, "hydrogen": [{"nearest_O_Å": 1.041, "next_O_Å": 1.51, "between_those_O_Å": 2.54, "nearest_O's_metals": "Zn at 1.97 Å (4 O), Sn at 2.24 Å (6 O), Zn at 2.25 Å (5 O)", "Bader_charge_e": 0.6}], "atoms_within_3.5_Å_of_the_moving_H_xyz": "H 0.00 0.00 0.00; O 0.89 0.44 -0.32; O -1.14 -0.93 0.36; Zn 1.43 -1.45 -0.54; Zn -2.02 0.74 -0.31; Sn 1.76 0.78 1.72; O 0.02 0.20 2.58; Zn -0.84 -1.56 2.11; O 0.10 -2.07 -1.89; Zn 0.63 2.18 -1.72; O -2.02 -0.32 -2.03; O 2.36 -1.20 1.38; Zn -1.91 -2.09 -0.99; O -1.36 2.66 -0.50; Sn -0.28 -0.55 -3.16; O 1.25 2.62 1.43; O -2.82 1.27 1.45", "imaginary_wavenumber_cm⁻¹": 48, "over_the_lowest_site_eV": {"r²SCAN": 1.52, "HSE06": 1.54, "DD-PBE0": 1.55, "HISS": 1.6, "HSE06, relaxed": 1.53}, "prefactor_from_r²SCAN's_lowest_site_THz": {"100 °C": 47.0, "200 °C": 42.0, "300 °C": 38.0, "400 °C": 36.0}, "share_of_the_network's_resistance_in_r²SCAN": {"100 °C": "1%", "400 °C": "7%"}}], "long-range_barrier_eV": {"r²SCAN": 1.39, "HSE06": 1.49, "DD-PBE0": 1.5, "HISS": 1.57, "HSE06, relaxed": 1.49}, "its_range_across_methods": {"eV": 0.18, "percent_of_their_mean": 12}, "that_barrier_plus_the_lowest_site's_formation_energy_eV": {"r²SCAN": -0.1, "HSE06": 0.12, "DD-PBE0": 0.48, "HISS": 0.49, "HSE06, relaxed": 0.19}, "that_level_with_the_lower_of_H⁻_and_a_hydroxyl_beside_two_trapped_electrons_eV": {"r²SCAN": 0.61, "HSE06": 0.5, "DD-PBE0": 0.15, "HISS": 0.28, "HSE06, relaxed": 0.44}, "methods_agree_on_that_one's_sign": true, "diffusivity": {"100 °C": {"log10_of_D_in_cm²/s": {"r²SCAN": -18.8, "HSE06": -20.0, "DD-PBE0": -20.2, "HISS": -21.2, "HSE06, relaxed": -19.7}, "range_in_decades": 2.4, "log10_of_D_at_the_edge": "the same", "proton's_over_deuteron's_in_r²SCAN": 5.5}, "200 °C": {"log10_of_D_in_cm²/s": {"r²SCAN": -15.2, "HSE06": -16.0, "DD-PBE0": -16.2, "HISS": -17.0, "HSE06, relaxed": -15.7}, "range_in_decades": 1.8, "log10_of_D_at_the_edge": "the same", "proton's_over_deuteron's_in_r²SCAN": 3.4}, "300 °C": {"log10_of_D_in_cm²/s": {"r²SCAN": -12.7, "HSE06": -13.4, "DD-PBE0": -13.5, "HISS": -14.1, "HSE06, relaxed": -13.1}, "range_in_decades": 1.4, "log10_of_D_at_the_edge": "the same", "proton's_over_deuteron's_in_r²SCAN": 2.5}, "400 °C": {"log10_of_D_in_cm²/s": {"r²SCAN": -11.0, "HSE06": -11.5, "DD-PBE0": -11.6, "HISS": -12.1, "HSE06, relaxed": -11.2}, "range_in_decades": 1.1, "log10_of_D_at_the_edge": "the same", "proton's_over_deuteron's_in_r²SCAN": 2.1}}, "Arrhenius_fit_of_D": {"activation_energy_eV": {"r²SCAN": 1.29, "HSE06": 1.42, "DD-PBE0": 1.43, "HISS": 1.51, "HSE06, relaxed": 1.41}, "log10_of_D0_in_cm²/s": {"r²SCAN": -1.4, "HSE06": -0.9, "DD-PBE0": -0.9, "HISS": -0.9, "HSE06, relaxed": -0.7}}, "notes": ["The defect was undone at 46 minima of charge +1, and the film gained under 0.05 eV at each.", "At 1 of the converged sites and tops the run in relaxed HSE06 failed or moved away, so the HSE06 single point stands in, plus the others' mean change on relaxing."], "run_times": ["rough r²SCAN relaxations of a search, in our DFT code, 52 runs (155 atoms): 34 to 512 s each on 4 vCPUs (AMD EPYC, Intel Xeon).", "rough r²SCAN searches for saddles, from guesses or nudged elastic bands, with their descents, in our DFT code, 361 runs (156 atoms): 78 to 3,840 s each on 4 vCPUs (AMD EPYC, Intel Xeon).", "r²SCAN relaxation and single point, in our DFT code, 4 runs (156 atoms): 294 to 2,385 s each on 8 vCPUs (Intel Xeon).", "single points in HSE06, DD-PBE0, HISS, with the search for lower states, in our DFT code, 11 runs (156 atoms): 37 to 59 s each on one H100.", "HSE06 relaxation and single point, in our DFT code, 4 runs (156 atoms): 21 to 29 s each on one H100.", "the whole cell's rough r²SCAN force constants, by finite differences, in our DFT code, 11 runs (156 atoms): 111 to 143 s each on one H100.", "r²SCAN saddle search and single point, in our DFT code, 7 runs (156 atoms): 277 to 2,497 s each on 8 vCPUs (AMD EPYC, Intel Xeon).", "HSE06 saddle search and single point, in our DFT code, 7 runs (156 atoms): 26 to 74 s each on one H100.", "the molecule H₂ in each method, in our DFT code (2 atoms): 148 s on 8 vCPUs (AMD EPYC)."]}